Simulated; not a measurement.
{"formula": "RhCu3Al6", "space_group": "Pnnm", "property": "Bader charges", "method": {"name": "r²SCAN, with Bader's analysis of the density", "program": "our DFT code", "known_error": "In our tests on over 100 crystals, our DFT code's and VASP's mean charges of an element differed by 0.01 e in the median, and by about 0.3 e at most, in perchlorates, where our DFT code's match a calculation with all the electrons."}, "notes": ["Sites are numbered by element in the order of the structure's list, and are given only where an element's atoms differ by 0.05 e or more.", "A Bader charge is not an oxidation state: in a salt it's usually smaller, and in an alloy it also counts how the atoms share the space.", "Our own script averages the atoms' charges, and gives any maximum of the density on a bond between two like atoms of a non-metal or metalloid to those atoms.", "Electrons between the atoms, as in an electride, count as an atom's unless the density has a maximum there."], "structure": {"cell": {"a": 7.13, "b": 9.968, "c": 4.128}, "sites": [["Rh", "2a", 0, 0, 0], ["Cu", "2c", 0, 0.5, 0], ["Cu", "4g", 0.3357, 0.1402, 0], ["Al", "4g", 0.0021, 0.2526, 0], ["Al", "4g", 0.3177, 0.8877, 0], ["Al", "4g", 0.3441, 0.585, 0]], "relaxed_in": "r²SCAN", "starting_structure": "a calculated one from the Alexandria database"}, "values": {"mean_charges_e": {"Rh": -4.09, "Cu": -1.32, "Al": 1.34}, "charges_of_unlike_sites_e": {"Cu1": -1.39, "Cu2": -1.28, "Al1": 1.18, "Al2": 1.22, "Al3": 1.63}, "mean_basin_volumes_Å3": {"Rh": 32.9, "Cu": 18.4, "Al": 9.8}}, "ground_state": {"method": "r²SCAN", "program": "our DFT code", "energy_above_hull_meV_per_atom": 83, "magnetic_order": "none"}, "notes_on_the_results": {"notes": ["The remaining notes are on the crystal's structure and ground state.", "The crystal lies 83 meV per atom above another structure of this formula, one built by analogy with a form of CoCu₃Al₆, in space group P3m1."]}, "run_times": {"this_property": ["Our DFT code, r²SCAN single point with Bader charges (20 atoms, 320 k-points): 44 s on 16 vCPUs (Intel Xeon)."]}}